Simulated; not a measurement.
{"series": "A free film of polar orthorhombic (Pca2₁) ZrO2 with (100) faces, 6 layers of cations thick, at its crystal's own lattice, with n × (NH3 taken up) on each face of the cell", "what_changes": "the number n", "about": "These values are gathered from the members' own records, and the series may have further members that aren't given here. A pair of members is compared in the methods that have both. The methods disagree on it if two put it in opposite orders, each by more than any stated margin, and it's otherwise too close to tell if one is within that margin. Signs are counted likewise. A percentage is null where the mean size is within the margin. Agreement between methods doesn't show that they're right.", "quantities": [{"quantity": "the mean surface energy of its two faces, against free NH3 at 0 K, in J/m²", "methods_and_checks": ["Single points, in VASP unless another code is named, on r²SCAN+rVV10 structures that the learned potential PET-MAD searched, at 0 K with static nuclei. One-shot HSE06 is HSE06's energy and levels on r²SCAN+rVV10's orbitals, without self-consistency. r²SCAN+rVV10's adsorption energies of water, with no vibrations, against 10 heats measured on oxides' powders: 39% off on average (our mark is 25%), and 10 are too large in size; the changes between them are 59% off (mark 50%), and 26 of 33 go the right way. This missed our marks. r²SCAN+rVV10's adsorption energies of water and ammonia, with no vibrations, against 6 from thermal desorption off single faces of TiO2 and MgO: 24% off on average (our mark is 25%), and 5 are too large in size; the changes between them are 40% off (mark 50%), and 6 of 6 go the right way. This met our marks. r²SCAN+rVV10's surface energies with water, against 7 measured on powders: 62% off on average (our mark is 25%), and 0 are too large in size; the changes between them are 92% off (mark 50%), and 13 of 17 go the right way. This missed our marks. A search with twice the effort, from another seed, found a lower form, by over 0.02 J/m², in 3 of 34 films with an ending or moved ions that keep their phase. The largest gain was 0.09 J/m², or 8% of their mean surface energy. The records give the forms so found, but a film with no such start may have missed as much."], "members": [{"member": "n = 1", "note": "A film that we count as having left this phase is 0.08 J/m² lower in r²SCAN+rVV10. The bare film that its change counts from is only metastable, 0.03 J/m² over one that has left the phase, in r²SCAN+rVV10.", "r²SCAN+rVV10": 0.977, "r²SCAN": 0.853, "PBEsol": 0.729, "LDA": 0.671, "one-shot HSE06": 0.817, "HSE06": 0.814}, {"member": "n = 2", "note": "The first empty level of the film lies so near the vacuum's that it may be a state of the vacuum. The bare film that its change counts from is only metastable, 0.03 J/m² over one that has left the phase, in r²SCAN+rVV10.", "r²SCAN+rVV10": 0.523, "r²SCAN": 0.482, "PBEsol": 0.41, "LDA": 0.206, "one-shot HSE06": 0.564, "HSE06": 0.561}], "agreement": {"margin": 0.02, "all methods": {"on_each_member's_sign": {"agree": 2, "disagree": 0}, "on_each_pair's_order": {"agree": 1, "disagree": 0}}, "r²SCAN against r²SCAN+rVV10": {"on_each_member's_sign": {"agree": 2, "disagree": 0}, "on_each_pair's_order": {"agree": 1, "disagree": 0}, "mean_difference": -0.0825, "mean_absolute_difference_as_percent_of_the_mean_size": 11.0, "mean_absolute_difference_in_changes_between_members_as_percent_of_their_mean_size": 18.3}, "PBEsol against r²SCAN+rVV10": {"on_each_member's_sign": {"agree": 2, "disagree": 0}, "on_each_pair's_order": {"agree": 1, "disagree": 0}, "mean_difference": -0.181, "mean_absolute_difference_as_percent_of_the_mean_size": 24.1, "mean_absolute_difference_in_changes_between_members_as_percent_of_their_mean_size": 29.7}, "LDA against r²SCAN+rVV10": {"on_each_member's_sign": {"agree": 2, "disagree": 0}, "on_each_pair's_order": {"agree": 1, "disagree": 0}, "mean_difference": -0.311, "mean_absolute_difference_as_percent_of_the_mean_size": 41.5, "mean_absolute_difference_in_changes_between_members_as_percent_of_their_mean_size": 2.4}, "one-shot HSE06 against r²SCAN+rVV10": {"on_each_member's_sign": {"agree": 2, "disagree": 0}, "on_each_pair's_order": {"agree": 1, "disagree": 0}, "mean_difference": -0.0595, "mean_absolute_difference_as_percent_of_the_mean_size": 13.4, "mean_absolute_difference_in_changes_between_members_as_percent_of_their_mean_size": 44.3}, "HSE06 against r²SCAN+rVV10": {"on_each_member's_sign": {"agree": 2, "disagree": 0}, "on_each_pair's_order": {"agree": 1, "disagree": 0}, "mean_difference": -0.0625, "mean_absolute_difference_as_percent_of_the_mean_size": 13.4, "mean_absolute_difference_in_changes_between_members_as_percent_of_their_mean_size": 44.3}}}, {"quantity": "the film's energy over the compound's usual crystal, against free NH3 at 0 K, in meV per cation", "methods_and_checks": ["Single points, in VASP unless another code is named, on r²SCAN+rVV10 structures that the learned potential PET-MAD searched, at 0 K with static nuclei. One-shot HSE06 is HSE06's energy and levels on r²SCAN+rVV10's orbitals, without self-consistency. r²SCAN+rVV10's adsorption energies of water, with no vibrations, against 10 heats measured on oxides' powders: 39% off on average (our mark is 25%), and 10 are too large in size; the changes between them are 59% off (mark 50%), and 26 of 33 go the right way. This missed our marks. r²SCAN+rVV10's adsorption energies of water and ammonia, with no vibrations, against 6 from thermal desorption off single faces of TiO2 and MgO: 24% off on average (our mark is 25%), and 5 are too large in size; the changes between them are 40% off (mark 50%), and 6 of 6 go the right way. This met our marks. r²SCAN+rVV10's surface energies with water, against 7 measured on powders: 62% off on average (our mark is 25%), and 0 are too large in size; the changes between them are 92% off (mark 50%), and 13 of 17 go the right way. This missed our marks. A search with twice the effort, from another seed, found a lower form, by over 0.02 J/m², in 3 of 34 films with an ending or moved ions that keep their phase. The largest gain was 0.09 J/m², or 8% of their mean surface energy. The records give the forms so found, but a film with no such start may have missed as much."], "members": [{"member": "n = 1", "note": "A film that we count as having left this phase is 0.08 J/m² lower in r²SCAN+rVV10. The bare film that its change counts from is only metastable, 0.03 J/m² over one that has left the phase, in r²SCAN+rVV10.", "r²SCAN+rVV10": 296.5, "r²SCAN": 278.2, "PBEsol": 247.4, "LDA": 219.8, "one-shot HSE06": 281.0, "HSE06": 280.5}, {"member": "n = 2", "note": "The first empty level of the film lies so near the vacuum's that it may be a state of the vacuum. The bare film that its change counts from is only metastable, 0.03 J/m² over one that has left the phase, in r²SCAN+rVV10.", "r²SCAN+rVV10": 174.7, "r²SCAN": 179.0, "PBEsol": 162.0, "LDA": 95.2, "one-shot HSE06": 213.3, "HSE06": 212.8}], "agreement": {"margin": 3.0, "all methods": {"on_each_member's_sign": {"agree": 2, "disagree": 0}, "on_each_pair's_order": {"agree": 1, "disagree": 0}}, "r²SCAN against r²SCAN+rVV10": {"on_each_member's_sign": {"agree": 2, "disagree": 0}, "on_each_pair's_order": {"agree": 1, "disagree": 0}, "mean_difference": -7.0, "mean_absolute_difference_as_percent_of_the_mean_size": 4.8, "mean_absolute_difference_in_changes_between_members_as_percent_of_their_mean_size": 18.6}, "PBEsol against r²SCAN+rVV10": {"on_each_member's_sign": {"agree": 2, "disagree": 0}, "on_each_pair's_order": {"agree": 1, "disagree": 0}, "mean_difference": -30.9, "mean_absolute_difference_as_percent_of_the_mean_size": 13.1, "mean_absolute_difference_in_changes_between_members_as_percent_of_their_mean_size": 29.9}, "LDA against r²SCAN+rVV10": {"on_each_member's_sign": {"agree": 2, "disagree": 0}, "on_each_pair's_order": {"agree": 1, "disagree": 0}, "mean_difference": -78.1, "mean_absolute_difference_as_percent_of_the_mean_size": 33.1, "mean_absolute_difference_in_changes_between_members_as_percent_of_their_mean_size": 2.3}, "one-shot HSE06 against r²SCAN+rVV10": {"on_each_member's_sign": {"agree": 2, "disagree": 0}, "on_each_pair's_order": {"agree": 1, "disagree": 0}, "mean_difference": 11.6, "mean_absolute_difference_as_percent_of_the_mean_size": 11.5, "mean_absolute_difference_in_changes_between_members_as_percent_of_their_mean_size": 44.4}, "HSE06 against r²SCAN+rVV10": {"on_each_member's_sign": {"agree": 2, "disagree": 0}, "on_each_pair's_order": {"agree": 1, "disagree": 0}, "mean_difference": 11.1, "mean_absolute_difference_as_percent_of_the_mean_size": 11.5, "mean_absolute_difference_in_changes_between_members_as_percent_of_their_mean_size": 44.4}}}, {"quantity": "the film's gap, in eV", "methods_and_checks": ["Single points, in VASP unless another code is named, on r²SCAN+rVV10 structures that the learned potential PET-MAD searched, at 0 K with static nuclei. One-shot HSE06 is HSE06's energy and levels on r²SCAN+rVV10's orbitals, without self-consistency. The crystals' ionisation energies in HSE06, one-shot or self-consistent, against 9 from photoemission on oxides and GaN: 7% off on average (our mark is 10%), and 3 are too large in size; the changes between them are 71% off (mark 50%), and 24 of 27 go the right way. This missed our marks. A search with twice the effort, from another seed, found a lower form, by over 0.02 J/m², in 3 of 34 films with an ending or moved ions that keep their phase. The largest gain was 0.09 J/m², or 8% of their mean surface energy. The records give the forms so found, but a film with no such start may have missed as much. With hydrogen on the faces, the levels depend on which of several nearly tied arrangements is lowest. In 33 of our first 94 watered films with several forms, those within 0.1 eV of each other differed by over 0.5 eV in the vacuum's step, and by up to 1.9 eV, or 30% of an ionisation energy. One-shot gaps are wider than self-consistent ones by 10% in TiO2, 32% in CeO2, and within 5% of them in our other compounds that had both."], "members": [{"member": "n = 1", "note": "A film that we count as having left this phase is 0.08 J/m² lower in r²SCAN+rVV10. The bare film that its change counts from is only metastable, 0.03 J/m² over one that has left the phase, in r²SCAN+rVV10.", "r²SCAN+rVV10": 3.8, "one-shot HSE06": 4.94, "HSE06": 4.85}, {"member": "n = 2", "note": "The first empty level of the film lies so near the vacuum's that it may be a state of the vacuum. The bare film that its change counts from is only metastable, 0.03 J/m² over one that has left the phase, in r²SCAN+rVV10.", "r²SCAN+rVV10": 3.97, "one-shot HSE06": 4.6, "HSE06": 4.51}], "agreement": {"margin": 0.05, "all methods": {"on_each_member's_sign": {"agree": 2, "disagree": 0}, "on_each_pair's_order": {"agree": 0, "disagree": 1}}, "one-shot HSE06 against r²SCAN+rVV10": {"on_each_member's_sign": {"agree": 2, "disagree": 0}, "on_each_pair's_order": {"agree": 0, "disagree": 1}, "mean_difference": 0.885, "mean_absolute_difference_as_percent_of_the_mean_size": 22.8, "mean_absolute_difference_in_changes_between_members_as_percent_of_their_mean_size": 300.0}, "HSE06 against r²SCAN+rVV10": {"on_each_member's_sign": {"agree": 2, "disagree": 0}, "on_each_pair's_order": {"agree": 0, "disagree": 1}, "mean_difference": 0.795, "mean_absolute_difference_as_percent_of_the_mean_size": 20.5, "mean_absolute_difference_in_changes_between_members_as_percent_of_their_mean_size": 300.0}}}, {"quantity": "the crystal's ionisation energy through the film's faces, as their mean, in eV", "methods_and_checks": ["Single points, in VASP unless another code is named, on r²SCAN+rVV10 structures that the learned potential PET-MAD searched, at 0 K with static nuclei. One-shot HSE06 is HSE06's energy and levels on r²SCAN+rVV10's orbitals, without self-consistency. The crystals' ionisation energies in HSE06, one-shot or self-consistent, against 9 from photoemission on oxides and GaN: 7% off on average (our mark is 10%), and 3 are too large in size; the changes between them are 71% off (mark 50%), and 24 of 27 go the right way. This missed our marks. A search with twice the effort, from another seed, found a lower form, by over 0.02 J/m², in 3 of 34 films with an ending or moved ions that keep their phase. The largest gain was 0.09 J/m², or 8% of their mean surface energy. The records give the forms so found, but a film with no such start may have missed as much. With hydrogen on the faces, the levels depend on which of several nearly tied arrangements is lowest. In 33 of our first 94 watered films with several forms, those within 0.1 eV of each other differed by over 0.5 eV in the vacuum's step, and by up to 1.9 eV, or 30% of an ionisation energy. One-shot gaps are wider than self-consistent ones by 10% in TiO2, 32% in CeO2, and within 5% of them in our other compounds that had both."], "members": [{"member": "n = 1", "note": "A film that we count as having left this phase is 0.08 J/m² lower in r²SCAN+rVV10. The bare film that its change counts from is only metastable, 0.03 J/m² over one that has left the phase, in r²SCAN+rVV10.", "r²SCAN+rVV10": 6.69, "one-shot HSE06": 7.44, "HSE06": 7.43}, {"member": "n = 2", "note": "The first empty level of the film lies so near the vacuum's that it may be a state of the vacuum. The bare film that its change counts from is only metastable, 0.03 J/m² over one that has left the phase, in r²SCAN+rVV10.", "r²SCAN+rVV10": 4.31, "one-shot HSE06": 5.06, "HSE06": 4.99}], "agreement": {"margin": 0.05, "all methods": {"on_each_member's_sign": {"agree": 2, "disagree": 0}, "on_each_pair's_order": {"agree": 1, "disagree": 0}}, "one-shot HSE06 against r²SCAN+rVV10": {"on_each_member's_sign": {"agree": 2, "disagree": 0}, "on_each_pair's_order": {"agree": 1, "disagree": 0}, "mean_difference": 0.75, "mean_absolute_difference_as_percent_of_the_mean_size": 13.6, "mean_absolute_difference_in_changes_between_members_as_percent_of_their_mean_size": 0.0}, "HSE06 against r²SCAN+rVV10": {"on_each_member's_sign": {"agree": 2, "disagree": 0}, "on_each_pair's_order": {"agree": 1, "disagree": 0}, "mean_difference": 0.71, "mean_absolute_difference_as_percent_of_the_mean_size": 12.9, "mean_absolute_difference_in_changes_between_members_as_percent_of_their_mean_size": 2.5}}}, {"quantity": "the energy of the change from the bare film, against free NH3 at 0 K, in eV for each (NH3 taken up)", "methods_and_checks": ["Single points, in VASP unless another code is named, on r²SCAN+rVV10 structures that the learned potential PET-MAD searched, at 0 K with static nuclei. One-shot HSE06 is HSE06's energy and levels on r²SCAN+rVV10's orbitals, without self-consistency. r²SCAN+rVV10's adsorption energies of water, with no vibrations, against 10 heats measured on oxides' powders: 39% off on average (our mark is 25%), and 10 are too large in size; the changes between them are 59% off (mark 50%), and 26 of 33 go the right way. This missed our marks. r²SCAN+rVV10's adsorption energies of water and ammonia, with no vibrations, against 6 from thermal desorption off single faces of TiO2 and MgO: 24% off on average (our mark is 25%), and 5 are too large in size; the changes between them are 40% off (mark 50%), and 6 of 6 go the right way. This met our marks. r²SCAN+rVV10's surface energies with water, against 7 measured on powders: 62% off on average (our mark is 25%), and 0 are too large in size; the changes between them are 92% off (mark 50%), and 13 of 17 go the right way. This missed our marks. A search with twice the effort, from another seed, found a lower form, by over 0.02 J/m², in 3 of 34 films with an ending or moved ions that keep their phase. The largest gain was 0.09 J/m², or 8% of their mean surface energy. The records give the forms so found, but a film with no such start may have missed as much."], "members": [{"member": "n = 1", "note": "A film that we count as having left this phase is 0.08 J/m² lower in r²SCAN+rVV10. The bare film that its change counts from is only metastable, 0.03 J/m² over one that has left the phase, in r²SCAN+rVV10.", "r²SCAN+rVV10": -1.267, "r²SCAN": -1.048, "PBEsol": -1.17, "LDA": -1.712, "one-shot HSE06": -0.893, "HSE06": -0.899}, {"member": "n = 2", "note": "The first empty level of the film lies so near the vacuum's that it may be a state of the vacuum. The bare film that its change counts from is only metastable, 0.03 J/m² over one that has left the phase, in r²SCAN+rVV10.", "r²SCAN+rVV10": -0.999, "r²SCAN": -0.822, "PBEsol": -0.841, "LDA": -1.23, "one-shot HSE06": -0.65, "HSE06": -0.653}], "agreement": {"margin": 0.03, "all methods": {"on_each_member's_sign": {"agree": 2, "disagree": 0}, "on_each_pair's_order": {"agree": 1, "disagree": 0}}, "r²SCAN against r²SCAN+rVV10": {"on_each_member's_sign": {"agree": 2, "disagree": 0}, "on_each_pair's_order": {"agree": 1, "disagree": 0}, "mean_difference": 0.198, "mean_absolute_difference_as_percent_of_the_mean_size": 17.5, "mean_absolute_difference_in_changes_between_members_as_percent_of_their_mean_size": 15.7}, "PBEsol against r²SCAN+rVV10": {"on_each_member's_sign": {"agree": 2, "disagree": 0}, "on_each_pair's_order": {"agree": 1, "disagree": 0}, "mean_difference": 0.128, "mean_absolute_difference_as_percent_of_the_mean_size": 11.3, "mean_absolute_difference_in_changes_between_members_as_percent_of_their_mean_size": 22.8}, "LDA against r²SCAN+rVV10": {"on_each_member's_sign": {"agree": 2, "disagree": 0}, "on_each_pair's_order": {"agree": 1, "disagree": 0}, "mean_difference": -0.338, "mean_absolute_difference_as_percent_of_the_mean_size": 29.8, "mean_absolute_difference_in_changes_between_members_as_percent_of_their_mean_size": 79.9}, "one-shot HSE06 against r²SCAN+rVV10": {"on_each_member's_sign": {"agree": 2, "disagree": 0}, "on_each_pair's_order": {"agree": 1, "disagree": 0}, "mean_difference": 0.361, "mean_absolute_difference_as_percent_of_the_mean_size": 31.9, "mean_absolute_difference_in_changes_between_members_as_percent_of_their_mean_size": 9.3}, "HSE06 against r²SCAN+rVV10": {"on_each_member's_sign": {"agree": 2, "disagree": 0}, "on_each_pair's_order": {"agree": 1, "disagree": 0}, "mean_difference": 0.357, "mean_absolute_difference_as_percent_of_the_mean_size": 31.5, "mean_absolute_difference_in_changes_between_members_as_percent_of_their_mean_size": 8.2}}}, {"quantity": "the mean surface stress, in N/m", "methods_and_checks": ["Single points, in VASP unless another code is named, on r²SCAN+rVV10 structures that the learned potential PET-MAD searched, at 0 K with static nuclei. One-shot HSE06 is HSE06's energy and levels on r²SCAN+rVV10's orbitals, without self-consistency. It hasn't been checked against measurements. A search with twice the effort, from another seed, found a lower form, by over 0.02 J/m², in 3 of 34 films with an ending or moved ions that keep their phase. The largest gain was 0.09 J/m², or 8% of their mean surface energy. The records give the forms so found, but a film with no such start may have missed as much."], "members": [{"member": "n = 1", "note": "A film that we count as having left this phase is 0.08 J/m² lower in r²SCAN+rVV10. The bare film that its change counts from is only metastable, 0.03 J/m² over one that has left the phase, in r²SCAN+rVV10.", "r²SCAN+rVV10": -1.25}, {"member": "n = 2", "note": "The first empty level of the film lies so near the vacuum's that it may be a state of the vacuum. The bare film that its change counts from is only metastable, 0.03 J/m² over one that has left the phase, in r²SCAN+rVV10.", "r²SCAN+rVV10": -0.76}]}, {"quantity": "the polar shift in the film's middle, as a percentage of the crystal's", "methods_and_checks": ["Single points, in VASP unless another code is named, on r²SCAN+rVV10 structures that the learned potential PET-MAD searched, at 0 K with static nuclei. One-shot HSE06 is HSE06's energy and levels on r²SCAN+rVV10's orbitals, without self-consistency. It hasn't been checked against measurements. A search with twice the effort, from another seed, found a lower form, by over 0.02 J/m², in 3 of 34 films with an ending or moved ions that keep their phase. The largest gain was 0.09 J/m², or 8% of their mean surface energy. The records give the forms so found, but a film with no such start may have missed as much. With hydrogen on the faces, the levels depend on which of several nearly tied arrangements is lowest. In 33 of our first 94 watered films with several forms, those within 0.1 eV of each other differed by over 0.5 eV in the vacuum's step, and by up to 1.9 eV, or 30% of an ionisation energy."], "members": [{"member": "n = 1", "note": "A film that we count as having left this phase is 0.08 J/m² lower in r²SCAN+rVV10. The bare film that its change counts from is only metastable, 0.03 J/m² over one that has left the phase, in r²SCAN+rVV10.", "r²SCAN+rVV10": 96.0}, {"member": "n = 2", "note": "The first empty level of the film lies so near the vacuum's that it may be a state of the vacuum. The bare film that its change counts from is only metastable, 0.03 J/m² over one that has left the phase, in r²SCAN+rVV10.", "r²SCAN+rVV10": 84.0}]}]}